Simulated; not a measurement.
{"formula": "SrWO2N", "space_group": "P1", "property": "Bader charges", "method": {"name": "r²SCAN, with Bader's analysis of the density", "program": "our DFT code", "known_error": "In our tests on over 100 crystals, our DFT code's and VASP's mean charges of an element differed by 0.01 e in the median, and by about 0.3 e at most, in perchlorates, where our DFT code's match a calculation with all the electrons."}, "notes": ["Sites are numbered by element in the order of the structure's list, and are given only where an element's atoms differ by 0.05 e or more.", "A Bader charge is not an oxidation state: in a salt it's usually smaller, and in an alloy it also counts how the atoms share the space.", "Our own script averages the atoms' charges, and gives any maximum of the density on a bond between two like atoms of a non-metal or metalloid to those atoms.", "Electrons between the atoms, as in an electride, count as an atom's unless the density has a maximum there.", "The values leave out spin–orbit coupling."], "values": {"mean_charges_e": {"Sr": 1.61, "W": 2.57, "O": -1.33, "N": -1.51}, "charges_of_unlike_sites_e": {"W1": 2.63, "W2": 2.72, "W3": 2.69, "W4": 2.46, "W5": 2.42, "W6": 2.5, "O1": -1.32, "O2": -1.33, "O3": -1.35, "O4": -1.33, "O5": -1.38, "O6": -1.32, "O7": -1.34, "O8": -1.34, "O9": -1.33, "O10": -1.31, "O11": -1.33, "O12": -1.31}, "mean_basin_volumes_Å3": {"Sr": 15.7, "W": 9.8, "O": 12.3, "N": 12.9}}, "structure": {"cell": {"a": 5.631, "b": 8.879, "c": 8.905, "alpha": 66.46, "beta": 71.57, "gamma": 71.57}, "sites": [["Sr", "1a", 0, 0, 0], ["Sr", "1a", 0.1541, 0.5093, 0.1663], ["Sr", "1a", 0.3224, 0.0018, 0.3361], ["Sr", "1a", 0.4928, 0.503, 0.5035], ["Sr", "1a", 0.6515, 0.9992, 0.6735], ["Sr", "1a", 0.8164, 0.5077, 0.8356], ["W", "1a", 0.0868, 0.2577, 0.5753], ["W", "1a", 0.2289, 0.7538, 0.7433], ["W", "1a", 0.4147, 0.2503, 0.9316], ["W", "1a", 0.5709, 0.7406, 0.1045], ["W", "1a", 0.7213, 0.262, 0.2521], ["W", "1a", 0.9169, 0.757, 0.4067], ["O", "1a", 0.0817, 0.249, 0.0884], ["O", "1a", 0.1553, 0.0036, 0.673], ["O", "1a", 0.2132, 0.2596, 0.7585], ["O", "1a", 0.3201, 0.5037, 0.8396], ["O", "1a", 0.4148, 0.7555, 0.9115], ["O", "1a", 0.4844, 0.0086, 0.9903], ["O", "1a", 0.5675, 0.7528, 0.5903], ["O", "1a", 0.7219, 0.2568, 0.746], ["O", "1a", 0.8227, 0.0034, 0.3434], ["O", "1a", 0.91, 0.2514, 0.4219], ["O", "1a", 0.9151, 0.7558, 0.9188], ["O", "1a", 0.9814, 0.5021, 0.5032], ["N", "1a", 0.0738, 0.7518, 0.5899], ["N", "1a", 0.2376, 0.7531, 0.2518], ["N", "1a", 0.4015, 0.256, 0.4227], ["N", "1a", 0.5757, 0.2499, 0.0836], ["N", "1a", 0.6566, 0.5031, 0.1705], ["N", "1a", 0.7363, 0.7584, 0.252]], "relaxed_in": "r²SCAN", "starting_structure": "a calculated one from the Open Quantum Materials Database"}, "ground_state": {"method": "r²SCAN", "program": "our DFT code", "energy_above_hull_meV_per_atom": 12, "magnetic_order": "none"}, "notes_on_the_results": {"notes": ["The remaining notes are on the crystal's structure and ground state.", "Another structure of this formula, one from our own calculations in space group Pmma, lies 8 meV per atom below the crystal."]}, "run_times": {"this_property": ["Our DFT code, r²SCAN single point with Bader charges (30 atoms, 270 k-points): 1.8 min on 16 vCPUs (AMD EPYC)."]}}